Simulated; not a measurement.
{"material": "Hf₅Ga₃ on BAs(001)", "family": "metallic compounds on III–V and II–VI semiconductors", "design": {"semiconductor": "BAs", "face": "(001)", "contact": "Hf5Ga3"}, "name": "Hf₅Ga₃ on BAs(001)", "semiconductor": "BAs", "semiconductor_face": "(001)", "contact": "Hf5Ga3", "contact_structure": "relaxed from COD 1523286", "contact_space_group": "P6_3/mcm", "spin": "none, so any magnetic order is left out", "terminating_element": null, "segregated_element": null, "method": "Periodic cells of alternating semiconductor and contact, each with two interfaces and its own orientation of the contact, which takes the strain. The learned potential PET-MAD chose each cell's endings and arrangement. Our DFT code then relaxed all but the semiconductor's middle in r²SCAN (PAW, 480 eV). A barrier joins r²SCAN's Fermi level to the bulk's HSE06 band edges through the electrostatic potential in that middle, with spin–orbit coupling in the valence edge. It and the interface energy are means of the cell's two interfaces. The interface energy is against the bulk semiconductor and the strained contact, whose strain energy is the learned potential's, at the chemical potentials given, which are in the middle of any range that is left free, and against the pure element for any added atoms. That with no reservoir has each cell at the potentials that favour it least, of those that the two crystals allow. A relaxation has settled once its forces are under 0.12 eV/Å and the next step promises under 0.03 eV, or once they are under 0.35 eV/Å and two steps have gained under 0.03 eV.", "check_against_measurements": {"summary": "This method failed its comparison with measurements on such contacts. Against 47 published barriers of cleanly laid contacts on III–V crystals, nearly all pure metals and two on an antimony-covered face, it was 0.30 eV off (root mean square), and 0.19 eV too low on average. The difference between two contacts on one crystal was 0.22 eV off, which is worse than the 0.17 eV of predicting none, though the difference between two semiconductors under one metal did beat that. These compounds, the ordered alloys and interface energies are unchecked. So these values are this method's, and aren't known to be a real contact's.", "properties": {}}, "notes": ["with one cell, the barrier is that of the arrangement found, and another search could give a different one", "arsenic's chemical potential is against its layers as r²SCAN relaxed them, which lie much further apart than in grey arsenic", "every interface is clean and at 0 K; the search lets the outer 3 to 4 Å of each crystal mix, which for a reactive metal can take up most or all of the contact, as that may be only 11 Å thick", "the search is short and can miss the lowest arrangement, and the barriers have no image lowering or band bending", "the k-mesh is shifted to leave out the zone's centre, so states at a band's very edge aren't sampled; a negative barrier means that the Fermi level lies in the band, and its size is rough", "VASP supplied the band edges' small steps from the k-mesh to the true extrema, and the spin–orbit shift"], "caution": "Some of these results are doubtful; see the notes after them.", "electron_barrier_eV": 0.8, "hole_barrier_eV": 0.96, "hse06_band_gap_eV": 1.76, "interface_energy_J_per_m2": 0.59, "interface_energy_with_no_reservoir_J_per_m2": 0.95, "values_are": "means over the cells", "cells_without_a_result": 0, "barrier_standard_error_eV": 0.14, "barrier_standard_error_is": "from the 0.14 eV by which such a contact's cells usually scatter", "chemical_potentials_against_the_elements_eV": {"B": -0.1, "As": -0.1, "Hf": -0.41, "Ga": -0.68}, "cells": [{"contact_face": "(10-11)", "contact_strains_percent": [3.8, -6.9], "area_angstrom2": 68.7, "formula": "As66B60Ga15Hf31", "electron_barrier_eV": 0.8, "hole_barrier_eV": 0.96, "interface_energy_J_per_m2": 0.59, "k_mesh": [4, 4, 1], "largest_force_eV_per_angstrom": 0.093, "relaxation_settled": true, "thickest_mixed_layer_angstrom": 0.5, "contact_atoms": 46, "contact_atoms_over_3.6_angstrom_from_the_semiconductors": 26, "structure_from_the_learned_potential": {"lattice_angstrom": [[3.384, 6.769, 0.0], [-6.769, 6.769, 0.0], [1.388, 1.366, 38.284]], "species": ["Ga", "Hf", "Hf", "Hf", "Hf", "Hf", "Ga", "Hf", "Ga", "Ga", "Hf", "Hf", "Hf", "Hf", "As", "Hf", "As", "As", "As", "As", "As", "B", "B", "B", "B", "B", "B", "As", "As", "As", "As", "As", "As", "B", "B", "B", "B", "B", "B", "As", "As", "As", "As", "As", "As", "B", "B", "B", "B", "B", "B", "As", "As", "As", "As", "As", "As", "B", "B", "B", "B", "B", "B", "As", "As", "As", "As", "As", "As", "B", "B", "B", "B", "B", "B", "As", "As", "As", "As", "As", "As", "B", "B", "B", "B", "B", "B", "As", "As", "As", "As", "As", "As", "B", "B", "B", "B", "B", "B", "As", "As", "As", "As", "As", "As", "B", "B", "B", "B", "B", "B", "As", "As", "As", "As", "As", "As", "B", "B", "B", "B", "B", "B", "As", "As", "As", "As", "As", "As", "B", "B", "B", "B", "B", "B", "As", "As", "As", "As", "As", "Hf", "Hf", "As", "Hf", "Hf", "Hf", "Hf", "Ga", "Hf", "Ga", "Ga", "Hf", "Hf", "Ga", "Hf", "Ga", "Hf", "Ga", "Hf", "Hf", "Hf", "Hf", "Ga", "Hf", "Ga", "Hf", "Ga", "Hf", "Hf", "Ga", "Hf", "Ga"], "cartesian_positions_angstrom": [[-1.61, 4.865, -16.027], [0.29, 0.646, -15.938], [-4.515, 4.73, -15.732], [-3.771, 9.123, -15.338], [-2.144, 2.496, -14.953], [0.623, 4.06, -14.32], [-4.404, 6.813, -14.208], [-1.522, 6.937, -14.255], [1.367, 6.762, -14.014], [-1.395, 9.611, -13.909], [-3.238, 11.769, -13.311], [0.156, 1.383, -12.844], [-3.35, 4.878, -12.513], [-3.398, 8.412, -12.246], [-1.154, 3.502, -12.182], [0.173, 8.536, -11.893], [1.7, 3.509, -11.497], [-1.618, 6.577, -11.439], [1.926, 6.607, -11.335], [-5.125, 6.614, -11.265], [-1.836, 10.23, -11.259], [0.03, 3.411, -10.322], [0.096, 6.707, -10.213], [-0.102, 10.212, -10.202], [-3.338, 6.776, -10.176], [-3.504, 10.164, -10.099], [-6.726, 6.744, -9.967], [0.029, 8.476, -9.0], [0.001, 5.044, -9.006], [0.011, 1.754, -8.992], [-3.371, 5.072, -8.967], [-3.41, 8.463, -8.937], [-3.403, 11.814, -8.856], [-1.685, 8.462, -7.793], [-1.677, 5.074, -7.794], [-1.672, 1.723, -7.791], [-5.1, 8.478, -7.755], [-1.679, 11.832, -7.744], [1.661, 5.062, -7.743], [-1.689, 6.768, -6.594], [1.678, 6.78, -6.589], [-1.688, 3.394, -6.577], [-5.086, 6.773, -6.575], [-1.669, 10.145, -6.568], [1.689, 3.384, -6.55], [-6.779, 6.77, -5.385], [-0.003, 3.381, -5.371], [-0.004, 6.777, -5.385], [-3.374, 3.383, -5.374], [-3.385, 6.775, -5.39], [-3.378, 10.152, -5.378], [-0.003, 1.689, -4.184], [-0.0, 5.08, -4.188], [0.002, 8.462, -4.184], [-3.383, 5.082, -4.19], [-3.381, 8.461, -4.186], [-3.384, 11.848, -4.188], [-5.077, 5.077, -2.992], [-5.077, 8.461, -2.992], [1.692, 5.077, -2.992], [-1.692, 1.692, -2.992], [-1.692, 5.077, -2.992], [-1.692, 8.461, -2.992], [-5.077, 6.769, -1.795], [-5.077, 10.154, -1.795], [1.692, 6.769, -1.795], [-1.692, 3.384, -1.795], [-1.692, 6.769, -1.795], [-1.692, 10.154, -1.795], [-3.384, 3.384, -0.598], [-3.384, 6.769, -0.598], [-3.384, 10.154, -0.598], [-6.769, 6.769, -0.598], [0.0, 3.384, -0.598], [0.0, 6.769, -0.598], [-3.384, 5.077, 0.598], [-3.384, 8.461, 0.598], [-3.384, 11.846, 0.598], [0.0, 1.692, 0.598], [0.0, 5.077, 0.598], [0.0, 8.461, 0.598], [-1.692, 1.692, 1.795], [-1.692, 5.077, 1.795], [-1.692, 8.461, 1.795], [-5.077, 5.077, 1.795], [-5.077, 8.461, 1.795], [1.692, 5.077, 1.795], [-1.692, 3.384, 2.992], [-1.692, 6.769, 2.992], [-1.692, 10.154, 2.992], [-5.077, 6.769, 2.992], [-5.077, 10.154, 2.992], [1.692, 6.769, 2.992], [-6.77, 6.763, 4.187], [-0.001, 3.382, 4.186], [-0.001, 6.769, 4.184], [-3.384, 3.386, 4.191], [-3.384, 6.769, 4.189], [-3.386, 10.149, 4.19], [-0.002, 1.688, 5.377], [-0.001, 5.079, 5.376], [0.003, 8.459, 5.38], [-3.382, 5.082, 5.389], [-3.386, 8.457, 5.39], [-3.387, 11.841, 5.386], [-1.684, 8.455, 6.576], [1.695, 8.451, 6.575], [-5.08, 5.081, 6.58], [-5.09, 8.46, 6.578], [1.682, 5.08, 6.579], [-1.68, 5.07, 6.583], [-1.673, 10.152, 7.762], [1.673, 3.387, 7.766], [-1.679, 3.367, 7.769], [-1.678, 6.765, 7.779], [-5.105, 6.775, 7.783], [1.69, 6.769, 7.783], [-3.388, 10.15, 8.914], [-3.396, 6.774, 8.929], [-3.354, 3.353, 8.963], [-0.009, 3.333, 8.997], [0.024, 6.778, 9.002], [3.347, 6.793, 9.024], [-3.394, 8.487, 10.063], [-3.373, 5.071, 10.092], [-3.398, 11.815, 10.142], [-0.008, 5.049, 10.162], [0.036, 8.457, 10.216], [-0.033, 1.695, 10.293], [-1.744, 8.54, 11.231], [-5.004, 8.404, 11.321], [-1.622, 11.772, 11.35], [1.659, 4.907, 11.367], [-1.735, 5.176, 11.366], [-1.731, 1.885, 11.557], [-4.747, 6.711, 12.453], [-1.795, 6.918, 12.457], [-1.706, 10.074, 12.567], [-1.957, 3.621, 12.682], [-4.976, 9.923, 12.73], [-3.521, 12.093, 12.994], [0.165, 5.304, 13.143], [1.774, 7.574, 13.411], [-0.735, 8.259, 14.485], [-5.831, 7.918, 14.511], [-3.22, 5.81, 14.663], [-1.508, 3.104, 15.334], [-2.683, 12.124, 15.436], [1.792, 3.834, 15.496], [-0.503, 5.651, 15.694], [-3.28, 8.364, 15.835], [1.763, 6.944, 16.378], [-1.314, 10.192, 16.757], [0.297, 1.983, 17.142], [-4.686, 6.514, 17.375], [-2.436, 4.874, 17.381], [-1.45, 7.424, 17.707], [-3.627, 11.722, 17.865], [0.32, 4.554, 18.069], [-2.293, 2.528, 18.738], [-4.071, 9.248, 18.733], [0.08, 0.432, 19.432], [0.597, 6.807, 19.525], [-1.575, 11.128, 19.777], [-3.938, 6.943, 20.064], [-1.716, 5.255, 20.109], [0.016, 3.03, 20.389], [-1.605, 8.3, 20.853], [2.043, 4.77, 20.907], [-3.142, 3.385, 21.701], [1.86, 7.904, 21.733], [-6.0, 6.196, 22.012]]}, "structure_relaxed_in_r2scan": {"lattice_angstrom": [[3.384, 6.769, 0.0], [-6.769, 6.769, 0.0], [1.51, 1.377, 38.344]], "species": ["Ga", "Hf", "Hf", "Hf", "Hf", "Hf", "Ga", "Hf", "Ga", "Ga", "Hf", "Hf", "Hf", "Hf", "As", "Hf", "As", "As", "As", "As", "As", "B", "B", "B", "B", "B", "B", "As", "As", "As", "As", "As", "As", "B", "B", "B", "B", "B", "B", "As", "As", "As", "As", "As", "As", "B", "B", "B", "B", "B", "B", "As", "As", "As", "As", "As", "As", "B", "B", "B", "B", "B", "B", "As", "As", "As", "As", "As", "As", "B", "B", "B", "B", "B", "B", "As", "As", "As", "As", "As", "As", "B", "B", "B", "B", "B", "B", "As", "As", "As", "As", "As", "As", "B", "B", "B", "B", "B", "B", "As", "As", "As", "As", "As", "As", "B", "B", "B", "B", "B", "B", "As", "As", "As", "As", "As", "As", "B", "B", "B", "B", "B", "B", "As", "As", "As", "As", "As", "As", "B", "B", "B", "B", "B", "B", "As", "As", "As", "As", "As", "Hf", "Hf", "As", "Hf", "Hf", "Hf", "Hf", "Ga", "Hf", "Ga", "Ga", "Hf", "Hf", "Ga", "Hf", "Ga", "Hf", "Ga", "Hf", "Hf", "Hf", "Hf", "Ga", "Hf", "Ga", "Hf", "Ga", "Hf", "Hf", "Ga", "Hf", "Ga"], "cartesian_positions_angstrom": [[-1.746, 4.844, -16.017], [0.191, 0.599, -16.015], [-4.673, 4.713, -15.78], [-3.861, 9.134, -15.339], [-2.293, 2.431, -15.042], [0.482, 4.072, -14.311], [-4.454, 6.814, -14.276], [-1.579, 6.914, -14.261], [1.315, 6.742, -14.065], [-1.469, 9.575, -13.95], [-3.387, 11.667, -13.405], [0.138, 1.288, -12.834], [-3.35, 4.821, -12.677], [-3.414, 8.413, -12.273], [-1.16, 3.416, -12.124], [0.155, 8.48, -11.903], [1.658, 3.469, -11.502], [-1.657, 6.502, -11.444], [1.92, 6.517, -11.336], [-5.044, 6.567, -11.29], [-1.806, 10.231, -11.276], [0.008, 3.428, -10.302], [0.082, 6.69, -10.211], [-0.056, 10.194, -10.194], [-3.318, 6.818, -10.136], [-3.484, 10.184, -10.111], [-6.681, 6.764, -10.027], [0.026, 8.482, -9.0], [0.002, 5.051, -8.996], [0.021, 1.75, -8.998], [-3.349, 5.086, -8.972], [-3.388, 8.494, -8.925], [-3.382, 11.841, -8.893], [-1.673, 8.465, -7.778], [-1.673, 5.074, -7.778], [-1.667, 1.71, -7.797], [-5.086, 8.491, -7.755], [-1.664, 11.834, -7.754], [1.68, 5.076, -7.753], [-1.686, 6.77, -6.585], [1.688, 6.782, -6.587], [-1.679, 3.386, -6.579], [-5.079, 6.777, -6.579], [-1.66, 10.15, -6.567], [1.699, 3.394, -6.556], [-6.771, 6.773, -5.384], [0.006, 3.385, -5.373], [0.002, 6.778, -5.383], [-3.366, 3.385, -5.373], [-3.383, 6.776, -5.386], [-3.369, 10.156, -5.378], [-0.0, 1.693, -4.184], [0.0, 5.081, -4.187], [0.003, 8.464, -4.182], [-3.382, 5.081, -4.187], [-3.381, 8.463, -4.186], [-3.382, 11.849, -4.187], [-5.077, 5.077, -2.992], [-5.077, 8.461, -2.992], [1.692, 5.077, -2.992], [-1.692, 1.692, -2.992], [-1.692, 5.077, -2.992], [-1.692, 8.461, -2.992], [-5.077, 6.769, -1.795], [-5.077, 10.154, -1.795], [1.692, 6.769, -1.795], [-1.692, 3.384, -1.795], [-1.692, 6.769, -1.795], [-1.692, 10.154, -1.795], [-3.384, 3.384, -0.598], [-3.384, 6.769, -0.598], [-3.384, 10.154, -0.598], [-6.769, 6.769, -0.598], [0.0, 3.384, -0.598], [0.0, 6.769, -0.598], [-3.384, 5.077, 0.598], [-3.384, 8.461, 0.598], [-3.384, 11.846, 0.598], [0.0, 1.692, 0.598], [0.0, 5.077, 0.598], [0.0, 8.461, 0.598], [-1.692, 1.692, 1.795], [-1.692, 5.077, 1.795], [-1.692, 8.461, 1.795], [-5.077, 5.077, 1.795], [-5.077, 8.461, 1.795], [1.692, 5.077, 1.795], [-1.692, 3.384, 2.992], [-1.692, 6.769, 2.992], [-1.692, 10.154, 2.992], [-5.077, 6.769, 2.992], [-5.077, 10.154, 2.992], [1.692, 6.769, 2.992], [-6.77, 6.768, 4.185], [-0.0, 3.387, 4.184], [-0.001, 6.771, 4.182], [-3.385, 3.39, 4.187], [-3.384, 6.771, 4.186], [-3.387, 10.152, 4.185], [-0.004, 1.693, 5.374], [-0.0, 5.082, 5.376], [0.001, 8.462, 5.375], [-3.383, 5.084, 5.385], [-3.388, 8.461, 5.382], [-3.389, 11.842, 5.38], [-1.688, 8.463, 6.567], [1.692, 8.46, 6.57], [-5.083, 5.085, 6.573], [-5.09, 8.467, 6.57], [1.684, 5.085, 6.575], [-1.683, 5.077, 6.578], [-1.678, 10.157, 7.755], [1.672, 3.392, 7.762], [-1.683, 3.373, 7.768], [-1.683, 6.773, 7.766], [-5.106, 6.782, 7.77], [1.693, 6.776, 7.778], [-3.388, 10.162, 8.904], [-3.403, 6.78, 8.914], [-3.362, 3.366, 8.96], [-0.011, 3.351, 8.993], [0.014, 6.783, 8.975], [3.36, 6.806, 9.015], [-3.396, 8.492, 10.058], [-3.379, 5.088, 10.099], [-3.405, 11.83, 10.133], [-0.014, 5.068, 10.147], [0.031, 8.453, 10.201], [-0.022, 1.71, 10.293], [-1.746, 8.531, 11.216], [-4.989, 8.437, 11.348], [-1.628, 11.799, 11.352], [1.653, 5.006, 11.326], [-1.745, 5.189, 11.354], [-1.729, 1.876, 11.548], [-4.746, 6.749, 12.494], [-1.821, 6.92, 12.478], [-1.651, 10.075, 12.527], [-1.994, 3.615, 12.661], [-4.898, 9.881, 12.844], [-3.55, 12.117, 12.983], [0.184, 5.335, 13.142], [1.738, 7.602, 13.456], [-0.773, 8.278, 14.566], [-5.852, 7.865, 14.606], [-3.213, 5.827, 14.741], [-1.502, 3.113, 15.329], [-2.648, 12.033, 15.449], [1.79, 3.819, 15.474], [-0.499, 5.656, 15.708], [-3.277, 8.394, 15.943], [1.823, 6.891, 16.429], [-1.255, 10.201, 16.842], [0.282, 1.992, 17.191], [-4.657, 6.496, 17.411], [-2.392, 4.844, 17.418], [-1.464, 7.379, 17.76], [-3.581, 11.665, 17.871], [0.366, 4.597, 18.096], [-2.249, 2.478, 18.745], [-4.116, 9.242, 18.783], [0.066, 0.35, 19.451], [0.54, 6.806, 19.615], [-1.573, 11.157, 19.841], [-3.875, 6.945, 20.057], [-1.717, 5.188, 20.154], [0.05, 3.002, 20.384], [-1.609, 8.289, 20.911], [1.991, 4.767, 20.968], [-3.178, 3.383, 21.761], [1.845, 7.934, 21.726], [-6.042, 6.194, 22.072]]}}], "notes_on_the_results": {"notes": ["in cell 1 the two interfaces together are rich in the semiconductor's anions, as the search could choose among a face's endings and add atoms; a real contact with fewer to draw on could have another barrier", "the search could add or remove atoms at the chemical potentials given, as if from a reservoir, and the interface energy includes what that gained; had the two crystals been their only source, with pure elements left over, the same cells would give 0.95 J/m², or less if those elements reacted in turn"]}, "run_times": ["structure search with the learned potential PET-MAD (172 atoms): 1,029 s on 16 vCPUs (AMD EPYC).", "r²SCAN relaxation in our DFT code (172 atoms): 1,010 s on 16 vCPUs (AMD EPYC).", "r²SCAN single point in our DFT code (172 atoms): 3,423 s on 16 vCPUs (Intel Xeon)."]}